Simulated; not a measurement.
{"formula": "EuTiO3", "space_group": "I4/mcm", "property": "electric field gradients and quadrupole couplings", "method": {"name": "r²SCAN", "program": "dft", "known_error": "In our tests on 74 crystals, none a known magnet or with a U, 83 quadrupole couplings lay typically 10% from the measured ones, but small ones can be far off, and in four salts with nearly degenerate d orbitals Fe's Mössbauer splittings were mostly 1.6 to 3 times too large."}, "notes": ["The gradients are for atoms at rest. Vzz is the tensor's principal value of largest size. A coupling is the size of eQVzz/h, for the isotope's tabulated quadrupole moment Q (Stone, IAEA, INDC(NDS)-0833, 2021). A site's number counts its element's sites in the structure's order.", "Spin–orbit coupling is left out, which can move the gradients at and beside Eu. In our tests it moved some heavy elements' by next to nothing, and Bi's in Bi₂Se₃ by over half.", "We haven't compared a gradient at Eu with measurement, so the known error doesn't cover it.", "The gradients are those of the magnetic state, whose order, uneven filling of the orbitals or slight distortion can give a site a gradient or an asymmetry that the structure's symmetry forbids. Where it makes a site's atoms differ, the largest is given. An NQR line leaves out the hyperfine field of that order, which would split it.", "The remaining notes are on the crystal's structure and ground state.", "r²SCAN can make the volume of a compound of divalent Eu 5% too small.", "r²SCAN can choose the wrong magnetic order in a metal."], "caution": "Some of these results are doubtful; see the notes after them.", "values": {"sites": {"Eu": {"Vzz_1e21_V_per_m2": -10.4, "asymmetry": 0.0, "isotope": "151Eu", "quadrupole_coupling_size_MHz": 226, "highest_NQR_line_MHz": 67.9}, "Ti": {"Vzz_1e21_V_per_m2": 0.15, "asymmetry": 0.0, "Vzz_axis": "along c (towards a neighbouring O)", "isotope": "49Ti", "quadrupole_coupling_size_MHz": 0.872, "highest_NQR_line_MHz": 0.187}, "O1": {"Vzz_1e21_V_per_m2": 0.48, "asymmetry": 0.0, "isotope": "17O", "quadrupole_coupling_size_MHz": 0.295, "highest_NQR_line_MHz": 0.089}, "O2": {"Vzz_1e21_V_per_m2": 0.85, "asymmetry": 0.65, "isotope": "17O", "quadrupole_coupling_size_MHz": 0.525, "highest_NQR_line_MHz": 0.147}}}, "structure": {"cell": {"a": 5.473, "c": 7.869}, "sites": [["Eu", "4b", 0, 0.5, 0.25], ["Ti", "4c", 0, 0, 0], ["O", "4a", 0, 0, 0.25], ["O", "8h", 0.2073, 0.7073, 0]], "relaxed_in": "r²SCAN", "starting_structure": "a calculated one from the Materials Project"}, "ground_state": {"method": "r²SCAN", "program": "dft", "energy_above_hull_meV_per_atom": 0, "magnetic_order": "antiferromagnetic"}, "notes_on_the_results": {"notes": ["At Eu, O1 and O2, a coarser mesh of k-points may change the gradient by up to a quarter, or by 0.04 × 10²¹ V/m² where it is small.", "The remaining notes are on the crystal's structure and ground state.", "r²SCAN puts europium's filled 4f states too high, which often closes a gap. In that functional the crystal's electrons nearly fill whole bands, so the real one may well be a semiconductor."]}, "run_times": {"this_property": ["r²SCAN single point with electric field gradients, 2 runs (10 atoms, spin-polarised): 60 s (12×12×12 k-mesh) and 81 s (15×15×15 k-mesh) on 16 vCPUs (AMD EPYC)."]}}